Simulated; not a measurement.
{"formula": "In3SbS6", "space_group": "P2_1/m", "property": "Seebeck coefficient against doping and temperature", "of": {"carriers": "electrons"}, "method": {"name": "Boltzmann equation at a constant relaxation time, on HSE06's bands with spin–orbit coupling, as our own script fitted them to its levels and r²SCAN's", "program": "The DFT code and BoltzTraP2 26.3.1", "known_error": "In our only tests with gaps over 1 eV in r²SCAN, on three oxides and TiCoSb, whose gaps reach 2.2 eV, it fell short of all 14 measured coefficients, typically by a third. Our checks add no k-points between the lines that a note describes, so a value can occasionally be off by several times what they show, above all where many bands cross near an edge, as in a supercell."}, "notes": ["Each mass is that of one parabolic band with as many electrons and the same conductivity or Seebeck coefficient.", "The values without an axis are for grains of all orientations side by side. In so low a symmetry the axes are the conductivity's principal ones, which are found anew at each doping and temperature.", "While one sign of carrier conducts, the coefficient depends on how the relaxation time changes with energy, and not on its length. The second set of values has scattering in proportion to the density of states, which in doped crystals missed measurements by more, nearly always falling short, and sometimes had the wrong sign.", "The highest power factor is sought among the dopings of 10¹⁷ to 10²¹ per cm³ that give the coefficient the carriers' own sign, and leave the Fermi level within 0.5 eV of the gap.", "Doping only moves the Fermi level in the static crystal's bands, which is crude at 10²¹ per cm³. Phonon drag and polarons are left out, and whether the crystal can be so doped or so heated isn't calculated.", "The remaining notes are on the crystal's structure and ground state.", "The gap in r²SCAN+rVV10 is typically 20 to 30% too narrow, by our tests."], "caution": "The crystal's structure or ground state is in some doubt; see the notes after the results.", "structure": {"cell": {"a": 12.274, "b": 3.861, "c": 10.661, "beta": 114.55}, "sites": [["In", "2e", 0.0306, 0.25, 0.152], ["In", "2e", 0.3671, 0.25, 0.8963], ["In", "2e", 0.788, 0.25, 0.5088], ["Sb", "2e", 0.4086, 0.25, 0.3196], ["S", "2e", 0.0656, 0.25, 0.4003], ["S", "2e", 0.1086, 0.25, 0.9591], ["S", "2e", 0.4107, 0.25, 0.557], ["S", "2e", 0.5815, 0.25, 0.9187], ["S", "2e", 0.7469, 0.25, 0.2608], ["S", "2e", 0.7554, 0.25, 0.7298]], "relaxed_in": "r²SCAN+rVV10", "starting_structure": "a calculated one from the Alexandria database"}, "values": {"net_doping_per_cm3": [1e+18, 1e+19, 1e+20, 1e+21], "seebeck_coefficient_microvolt_per_K": {"300 K": [-543, -346, -154, -47], "600 K": [-623, -425, -232, -88], "900 K": [-679, -481, -286, -119]}, "seebeck_coefficient_with_scattering_by_density_of_states_microvolt_per_K": {"300 K": [-498, -302, -121, -2], "600 K": [-579, -381, -188, -25], "900 K": [-626, -427, -232, -54]}, "seebeck_coefficient_by_axis_microvolt_per_K": {"best conducting": {"300 K": [-544, -346, -153, -36], "600 K": [-615, -417, -222, -76], "900 K": [-667, -469, -274, -109]}, "second": {"300 K": [-535, -337, -140, -73], "600 K": [-612, -414, -221, -120], "900 K": [-674, -477, -285, -148]}, "third": {"300 K": [-565, -370, -202, -51], "600 K": [-702, -504, -311, -88], "900 K": [-742, -543, -343, -118]}}, "conductivity_over_relaxation_time_1e18_per_ohm_m_s": {"300 K": [0.048, 0.48, 4.5, 29], "600 K": [0.039, 0.39, 3.7, 27], "900 K": [0.032, 0.32, 3.1, 24]}, "conductivity_over_relaxation_time_by_axis_1e18_per_ohm_m_s": {"best conducting": {"300 K": [0.1, 1.0, 9.8, 51], "600 K": [0.082, 0.82, 7.8, 50], "900 K": [0.065, 0.65, 6.2, 45]}, "second": {"300 K": [0.03, 0.3, 2.7, 20], "600 K": [0.022, 0.22, 2.1, 18], "900 K": [0.018, 0.18, 1.7, 16]}, "third": {"300 K": [0.0091, 0.09, 0.88, 15], "600 K": [0.012, 0.12, 1.2, 14], "900 K": [0.014, 0.14, 1.4, 12]}}, "fermi_level_above_the_conduction_band_bottom_eV": {"300 K": [-0.1, -0.04, 0.04, 0.22], "600 K": [-0.26, -0.14, -0.01, 0.2], "900 K": [-0.44, -0.26, -0.07, 0.17]}, "conductivity_mass_in_electron_masses": {"300 K": [0.59, 0.59, 0.63, 0.98], "600 K": [0.73, 0.73, 0.76, 1.0], "900 K": [0.87, 0.88, 0.91, 1.2]}, "seebeck_mass_in_electron_masses": {"300 K": [1.5, 1.5, 1.4, 1.6], "600 K": [1.4, 1.4, 1.4, 1.5], "900 K": [1.4, 1.4, 1.4, 1.5]}, "highest_power_factor_over_relaxation_time_1e10_W_per_m_K2_s": {"300 K": 11, "600 K": 23, "900 K": 37}, "doping_at_that_power_factor_per_cm3": {"300 K": 8e+19, "600 K": 3e+20, "900 K": 6e+20}, "seebeck_coefficient_at_that_power_factor_microvolt_per_K": {"300 K": -169, "600 K": -154, "900 K": -155}, "gap_of_these_bands_eV": 2.23}, "ground_state": {"method": "r²SCAN+rVV10", "program": "dft", "energy_above_hull_meV_per_atom": 32, "magnetic_order": "none"}, "notes_on_the_results": {"notes": ["The bands are r²SCAN's, corrected by a fit to HSE06's own levels at 36 k-points. Near the edges the fit misses a point that is left out of it by about 6 meV, on average.", "The bands have a gap of 2.23 eV, against a gap of 1.83 eV in r²SCAN with spin–orbit coupling.", "Within 0.3 eV of their bottom, the conduction bands have minima at the zone-boundary point k = (0.5, 0, 0) (one valley), at a point near k = (0, 0.15, 0) (2 valleys, 0.06 eV higher), at the zone-boundary point k = (0, 0.5, 0) (one valley, shared by 2 bands, 0.14 eV higher), at a point near k = (0.28, 0, 0.28) (2 valleys, 0.21 eV higher) and further off at other points. Here k is in the reciprocal axes of the conventional cell. Valleys with a barrier of under 15 meV between them count as one. Where two bands cross, the interpolation can make the crossing look like a valley.", "The sums count the calculated bands' states within 1.2 eV of the band edges, with BoltzTraP2's limit on the Fermi function's argument (fd._FD_XMAX) set to 60. For the second set, our script finds the mean squared velocity at each energy in bins of 0.005 meV, on up to eight randomly shifted k-meshes.", "BoltzTraP2 interpolated the bands from 2,429 k-points that symmetry leaves distinct, and misses further points near the edges by about 1 meV. The crystal's lattice planes lie up to 11.2 Å apart, so each k-point near a band edge was put on a line of 16 across the zone, at right angles to those planes. As a check, the sums were repeated with lines of half as many, and with a Fourier series that is smoother from one line to the next, each time with other random shifts. That changes the given tables of Seebeck coefficients and conductivities by 1% or less, with a coefficient's size taken as at least 86 μV/K and at most 500.", "The remaining notes are on the crystal's structure and ground state.", "The crystal's relaxation moved far from the starting structure.", "The crystal's strongest bonds, judged by their lengths, formed layers before its relaxation, and now form a three-dimensional network."]}, "run_times": {"this_property": ["r²SCAN single point (20 atoms, 18 k-points): 13 s on 4 vCPUs (AMD EPYC).", "r²SCAN single point (20 atoms, 84 k-points): 10 s on 16 vCPUs (AMD EPYC).", "r²SCAN single point with band energies, 4 runs (20 atoms, 18 k-points): from 10 s (bands at 20 k-points) to 19 s (bands at 72 k-points) on 16 vCPUs (AMD EPYC), summing to 56 s.", "r²SCAN+SOC single point with band energies, 9 runs (20 atoms, 18 k-points): from 10 s (bands at 6 k-points) to 1.7 min (bands at 78 k-points) on 16 vCPUs, summing to 5.8 min.", "Gaussian-process model of a hybrid's correction to the bands, 3 runs: 2 to 3 s each on 4 vCPUs (Intel Xeon), summing to 8 s.", "HSE06+SOC single point with band energies, 5 runs (20 atoms, 15 k-points, bands at 6 k-points, light settings): 66 s to 4.2 min each on 32 vCPUs, summing to 14 min.", "r²SCAN+SOC single point with band energies, 26 runs (20 atoms, 18 k-points): from 59 s to 5.0 min (both of those: bands at 80 k-points) on 16 vCPUs (Intel Xeon), summing to 66 min.", "BoltzTraP2, band interpolation and Boltzmann transport, 3 runs (20 atoms, 17 bands): from 19 s (1,225 irreducible k-points) to 55 s (2,429 irreducible k-points) on 4 vCPUs (AMD EPYC), summing to 1.8 min.", "BoltzTraP2, band interpolation and search for valleys (20 atoms, 17 bands, 357 irreducible k-points): 3 s on 4 vCPUs (AMD EPYC).", "Together these used 27 vCPU-hours."]}}